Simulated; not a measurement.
{"molecule": "SiF2(OH)2", "what": "How difluorodihydroxysilane ionises, takes up an electron and breaks into ions, in the gas", "formula": "H2F2O2Si", "ligands": {"OH": "hydroxo"}, "about": "Each species is calculated as one molecule in vacuum, in its lowest form found. Molecules are chosen to fill series, and some have never been made.", "series": ["The ions of MF2(OH)2, in the gas", "The ions of Si(OH)2X2, in the gas", "The ions of SiF2X2, in the gas", "The ions of SiFₙ(OH)2, in the gas", "The ions of SiF₄₋ₙ(OH)ₙ, in the gas", "The ions of SiF2(OH)ₙ, in the gas", "Ions by the loss of F from MF2(OH)2, in the gas", "Ions by the loss of X from Si(OH)2X2, in the gas", "Ions by the loss of F from SiF2X2, in the gas", "Ions by the loss of F from SiF₄₋ₙ(OH)ₙ, in the gas", "Ions by the loss of F from SiF2(OH)ₙ, in the gas", "Ions by the loss of OH from MF2(OH)2, in the gas", "Ions by the loss of OH from Si(OH)2X2, in the gas", "Ions by the loss of X from SiF2X2, in the gas", "Ions by the loss of OH from SiFₙ(OH)2, in the gas", "Ions by the loss of OH from SiF₄₋ₙ(OH)ₙ, in the gas"], "method": {"program": "PySCF 2.15.1, with density fitting. Our own code converges most of its orbitals, by direct minimisation, moves the atoms, and does some of its sums in a faster order.", "structures": "Relaxed in ωB97X-D3(BJ) and def2-TZVP (def2-SVP on C and H past 12 atoms), with core potentials beyond Kr, and with diffuse s and p functions for an anion. Differences of its forces gave the harmonic vibrations. Hirshfeld's charges and spins rest on spherical, spin-restricted Hartree–Fock atoms in their ground configurations, with fractional fillings.", "search": "A neutral's shapes, conformers and spins were searched with the learned potential OrbMol-v2, and then with DFT. Each ion was relaxed in its likely spins, first in def2-SVP, from the neutral's structure, from forms that the potential proposed and, with up to 8 atoms, from stretched and bent ones. It's the lowest form that any start reached, even if its bonds changed. Other isomers weren't searched for, and may lie lower.", "energies": "Differences of single points on those structures, with all electrons and scalar relativity (X2C), in x2c-TZVPPall with diffuse s, p and d functions (on H, x2c-TZVPall with a diffuse s). Each electronic state is the lowest found in ωB97X-D3(BJ), and the other methods start from it. Open shells are unrestricted, and so is a singlet where that was found to lower it. The main method is ωB97M-V, whose VV10 term is added after convergence, and B2GP-PLYP is a double hybrid. Each species has the spin that is lowest in ωB97M-V, unless all three other functionals put another lower. PBE0, and r²SCAN more so, tend to spread a hole or an extra electron too widely, which makes such ions too stable. An anion counts only if it holds its electron, in ωB97M-V and at its own structure, since the energy of one that doesn't depends on the basis.", "CCSD(T)": "On BHandHLYP's determinant of the same state, in x2c-QZVPPall with diffuse s to f functions (on H, x2c-TZVPPall with diffuse s and p). The empty orbitals are cut to the natural ones with fillings over about 10⁻⁴, and MP2 adds the rest. The valence is correlated, with the outer core of groups 1 to 12 and the filled d shell of groups 13 and 14. It isn't extrapolated to a complete basis.", "shared_terms": "Every method's value includes the same spin–orbit shift, from two-component X2C with Boettger's screening, in a split-valence basis, with 30% exact and 70% non-collinear Slater exchange, whose spin part is scaled where a transition metal's spin would otherwise change. In tests that scaling itself lowered a state by up to 0.14 eV (2% of an ionisation energy), and which states had it isn't recorded. The shift can also miss much of a degenerate level's lowering, which matters most in small radicals of heavy metals. Adiabatic values and thresholds are for 0 K, with the same unscaled zero-point energies. Vertical ones have none. An affinity is positive where the anion lies below the neutral.", "neutrals_whose_search_was_refined_in_PBE0-D3(BJ)_in_dft": ["SiF2(OH)2", "SiF(OH)2", "SiF2(OH)", "OH"]}, "checks_against_measurements": ["On 58 measured vertical ionisation energies of main-group molecules (all closed-shell, and mostly halides, hydrides and organics), ωB97M-V is off by a mean of 0.14 eV (1.3%), which passes the limit of 3% that was set beforehand, as do its trends. It had no case like this one, so this counts as unchecked.", "On 34 measured adiabatic ionisation energies of main-group molecules (mostly small hydrides, halides and alkyls, and none of Ga, In, Sn or Zn), ωB97M-V is off by a mean of 0.16 eV (1.6%), which passes the limit of 3% that was set beforehand, as do its trends. It had no case like this one, so this counts as unchecked.", "On 16 measured thresholds of dissociative ionisation (of halomethanes, three hydrides and three carbonyls), ωB97M-V is off by a mean of 0.25 eV (2.1%), which passes the limit of 3% that was set beforehand, as do its trends. It had no case like this one, so this counts as unchecked.", "Vertical affinities and the other thresholds have no check of their own."], "check_of_the_search": "120 of these molecules, of up to 25 atoms, were drawn at random and calculated again from other starts, with twice the search. Of 63 main-group ones, 59 kept their ionisation energies and adiabatic affinity within 0.05 eV (about 0.5% of an ionisation energy), and in 1 a value changed by over 0.2 eV or only one search found the ion. Of 57 with a transition metal, 54 kept their ionisation energies and adiabatic affinity within 0.05 eV (about 0.5% of an ionisation energy), and in none a value changed by over 0.2 eV or only one search found the ion.", "check_in_a_second_code": "Psi4 1.11 repeated ωB97M-V's single points for 56 small molecules drawn at random, from its own first guess and with no search for the electronic state. Of 99 adiabatic ionisation energies and affinities, 88 agree within 0.02 eV (about 0.2% of an ionisation energy, or 1% of an affinity), and 9 differ by over 0.1 eV. In 8 of those Psi4's total energies are the higher, as they would be if it stopped in a higher state. The median difference is 0.3 meV. ", "ionisation": {"vertical_ionisation_energy": {"eV": {"ωB97M-V": 13.04, "PBE0-D3(BJ)": 12.69, "r²SCAN-D4": 12.3, "B2GP-PLYP-D3(BJ)": 13.13, "CCSD(T)": 13.38}, "agreement": "They agree on its sign, and span 1.08 eV (8% of ωB97M-V's).", "of_which_eV": {"spin–orbit": 0.0}}, "adiabatic_ionisation_energy": {"eV": {"ωB97M-V": 11.96, "PBE0-D3(BJ)": 11.74, "r²SCAN-D4": 11.54, "B2GP-PLYP-D3(BJ)": 12.04, "CCSD(T)": 12.21}, "agreement": "They agree on its sign, and span 0.67 eV (6% of ωB97M-V's).", "of_which_eV": {"zero-point": -0.02, "spin–orbit": 0.0}}, "the_ion's_relaxation_from_the_neutral's_structure_in_ωB97M-V_eV": -1.05, "the_orbital_that_is_emptied_in_ωB97M-V": {"percent_on": {"O 2p": 90, "F 2p": 9}, "rms_radius_Å": 1.6, "without_that_electron_it_is_a": "doublet"}}, "attachment": {"notes": ["At the neutral's structure, SiF2(OH)2⁻ isn't bound in these calculations, so no vertical affinity is given.", "The lowest form found of SiF2(OH)2⁻ doesn't hold its electron in ωB97M-V."]}, "breaking": {"a_threshold_is": "The least energy that an electron has to bring, for two parts at rest in their lowest forms. An ion can appear later than that, since no barrier or rate of breaking is calculated, and attachment happens only at the molecule's resonances, which aren't calculated either. A negative threshold means that the step gives out energy. To break a bond into neutrals or an ion pair, an electron usually has to excite the molecule first, which can take several eV more than the energy given. Only the breaks that are listed were calculated, and another, such as one within a ligand or the loss of H2 or HX, may need less.", "breaks": [{"parts": [{"species": "SiF(OH)2", "name": "fluorodihydroxosilicon", "spins": {"SiF(OH)2": "doublet", "SiF(OH)2⁺": "singlet", "SiF(OH)2⁻": "singlet"}, "in_ωB97M-V_eV": {"adiabatic ionisation energy": 7.32, "adiabatic electron affinity": 1.78}}, {"species": "F", "name": "fluorine atom", "spins": {"F": "doublet", "F⁺": "triplet", "F⁻": "singlet"}, "in_ωB97M-V_eV": {"adiabatic ionisation energy": 17.43, "adiabatic electron affinity": 3.34}}], "thresholds": [{"bond dissociation energy at 0 K": "SiF2(OH)2 → SiF(OH)2 + F", "eV": {"ωB97M-V": 7.06, "PBE0-D3(BJ)": 6.77, "r²SCAN-D4": 6.86, "B2GP-PLYP-D3(BJ)": 6.98, "CCSD(T)": 7.11}, "agreement": "They agree on its sign, and span 0.34 eV (5% of ωB97M-V's).", "of_which_eV": {"zero-point": -0.11, "spin–orbit": 0.0}}, {"dissociative ionisation": "e⁻ + SiF2(OH)2 → SiF(OH)2⁺ + F + 2 e⁻", "eV": {"ωB97M-V": 14.38, "PBE0-D3(BJ)": 14.31, "r²SCAN-D4": 14.42, "B2GP-PLYP-D3(BJ)": 14.38, "CCSD(T)": 14.52}, "agreement": "They agree on its sign, and span 0.21 eV (1% of ωB97M-V's).", "of_which_eV": {"zero-point": -0.08, "spin–orbit": 0.0}, "dissociation_energy_of_SiF2(OH)2⁺_into_these_in_ωB97M-V_eV": 2.41}, {"dissociative ionisation": "e⁻ + SiF2(OH)2 → SiF(OH)2 + F⁺ + 2 e⁻", "eV": {"ωB97M-V": 24.49, "PBE0-D3(BJ)": 24.2, "r²SCAN-D4": 24.38, "B2GP-PLYP-D3(BJ)": 24.35, "CCSD(T)": 24.43}, "agreement": "They agree on its sign, and span 0.29 eV (1% of ωB97M-V's).", "of_which_eV": {"zero-point": -0.11, "spin–orbit": 0.0}, "dissociation_energy_of_SiF2(OH)2⁺_into_these_in_ωB97M-V_eV": 12.53}, {"dissociative attachment": "e⁻ + SiF2(OH)2 → SiF(OH)2⁻ + F", "eV": {"ωB97M-V": 5.28, "PBE0-D3(BJ)": 5.25, "r²SCAN-D4": 5.45, "B2GP-PLYP-D3(BJ)": 5.42, "CCSD(T)": 5.45}, "agreement": "They agree on its sign, and span 0.20 eV (4% of ωB97M-V's).", "of_which_eV": {"zero-point": -0.15, "spin–orbit": 0.0}}, {"dissociative attachment": "e⁻ + SiF2(OH)2 → SiF(OH)2 + F⁻", "eV": {"ωB97M-V": 3.73, "PBE0-D3(BJ)": 3.55, "r²SCAN-D4": 3.57, "B2GP-PLYP-D3(BJ)": 3.63, "CCSD(T)": 3.76}, "agreement": "They agree on its sign, and span 0.21 eV (6% of ωB97M-V's).", "of_which_eV": {"zero-point": -0.11, "spin–orbit": 0.0}}, {"ion pair": "e⁻ + SiF2(OH)2 → SiF(OH)2⁺ + F⁻ + e⁻", "eV": {"ωB97M-V": 11.04, "PBE0-D3(BJ)": 11.09, "r²SCAN-D4": 11.14, "B2GP-PLYP-D3(BJ)": 11.03, "CCSD(T)": 11.18}, "agreement": "They agree on its sign, and span 0.15 eV (1% of ωB97M-V's).", "of_which_eV": {"zero-point": -0.08, "spin–orbit": 0.0}}]}, {"parts": [{"species": "SiF2(OH)", "name": "difluoro(hydroxo)silicon", "spins": {"SiF2(OH)": "doublet", "SiF2(OH)⁺": "singlet", "SiF2(OH)⁻": "singlet"}, "in_ωB97M-V_eV": {"adiabatic ionisation energy": 8.11, "adiabatic electron affinity": 2.17}}, {"species": "OH", "name": "hydroxyl radical", "spins": {"OH": "doublet", "OH⁺": "triplet", "OH⁻": "singlet"}, "in_ωB97M-V_eV": {"adiabatic ionisation energy": 12.98, "adiabatic electron affinity": 1.7}}], "thresholds": [{"bond dissociation energy at 0 K": "SiF2(OH)2 → SiF2(OH) + OH", "eV": {"ωB97M-V": 5.95, "PBE0-D3(BJ)": 5.68, "r²SCAN-D4": 5.67, "B2GP-PLYP-D3(BJ)": 5.87, "CCSD(T)": 5.98}, "agreement": "They agree on its sign, and span 0.31 eV (5% of ωB97M-V's).", "of_which_eV": {"zero-point": -0.19, "spin–orbit": 0.0}}, {"dissociative ionisation": "e⁻ + SiF2(OH)2 → SiF2(OH)⁺ + OH + 2 e⁻", "eV": {"ωB97M-V": 14.06, "PBE0-D3(BJ)": 14.02, "r²SCAN-D4": 14.03, "B2GP-PLYP-D3(BJ)": 14.07, "CCSD(T)": 14.18}, "agreement": "They agree on its sign, and span 0.16 eV (1% of ωB97M-V's).", "of_which_eV": {"zero-point": -0.15, "spin–orbit": 0.0}, "dissociation_energy_of_SiF2(OH)2⁺_into_these_in_ωB97M-V_eV": 2.1}, {"dissociative ionisation": "e⁻ + SiF2(OH)2 → SiF2(OH) + OH⁺ + 2 e⁻", "eV": {"ωB97M-V": 18.92, "PBE0-D3(BJ)": 18.63, "r²SCAN-D4": 18.66, "B2GP-PLYP-D3(BJ)": 18.79, "CCSD(T)": 18.9}, "agreement": "They agree on its sign, and span 0.29 eV (2% of ωB97M-V's).", "of_which_eV": {"zero-point": -0.23, "spin–orbit": 0.0}, "dissociation_energy_of_SiF2(OH)2⁺_into_these_in_ωB97M-V_eV": 6.96}, {"dissociative attachment": "e⁻ + SiF2(OH)2 → SiF2(OH)⁻ + OH", "eV": {"ωB97M-V": 3.78, "PBE0-D3(BJ)": 3.77, "r²SCAN-D4": 3.88, "B2GP-PLYP-D3(BJ)": 3.92, "CCSD(T)": 3.95}, "agreement": "They agree on its sign, and span 0.18 eV (5% of ωB97M-V's).", "of_which_eV": {"zero-point": -0.22, "spin–orbit": 0.0}}, {"dissociative attachment": "e⁻ + SiF2(OH)2 → SiF2(OH) + OH⁻", "eV": {"ωB97M-V": 4.24, "PBE0-D3(BJ)": 4.1, "r²SCAN-D4": 4.05, "B2GP-PLYP-D3(BJ)": 4.13, "CCSD(T)": 4.2}, "agreement": "They agree on its sign, and span 0.19 eV (4% of ωB97M-V's).", "of_which_eV": {"zero-point": -0.18, "spin–orbit": 0.0}}, {"ion pair": "e⁻ + SiF2(OH)2 → SiF2(OH)⁺ + OH⁻ + e⁻", "eV": {"ωB97M-V": 12.35, "PBE0-D3(BJ)": 12.44, "r²SCAN-D4": 12.41, "B2GP-PLYP-D3(BJ)": 12.33, "CCSD(T)": 12.4}, "agreement": "They agree on its sign, and span 0.11 eV (1% of ωB97M-V's).", "of_which_eV": {"zero-point": -0.15, "spin–orbit": 0.0}}]}], "notes": ["In ωB97M-V the lowest dissociative ionisation here is e⁻ + SiF2(OH)2 → SiF2(OH)⁺ + OH + 2 e⁻, at 14.06 eV. It's the lowest in the other methods too.", "In ωB97M-V the lowest dissociative attachment here is e⁻ + SiF2(OH)2 → SiF(OH)2 + F⁻, at 3.73 eV. It's the lowest in the other methods too."]}, "structures": [{"species": "SiF2(OH)2", "spin": "singlet", "in_ωB97X-D3(BJ)": {"parts": [{"part": "Si", "count": 1, "Hirshfeld_charge_e": 0.62}, {"part": "F", "count": 2, "distances_Å": {"Si–F": 1.58}, "Hirshfeld_charge_e": -0.19}, {"part": "OH", "count": 2, "distances_Å": {"Si–O": 1.621}, "Hirshfeld_charge_e": -0.12}], "angles_degrees": {"F–Si–F": [106], "F–Si–O": [107, 109, 112], "O–Si–O": [110]}, "zero_point_energy_eV": 0.952, "harmonic_wavenumbers_cm⁻¹": "144 198 272 317 369 377 388 780 802 821 962 1011 1037 3934 3941", "atoms_Å": "Si 0.000 0.000 0.000; F -0.127 -0.963 -1.246; F 0.648 1.337 -0.561; O -1.439 0.337 0.667; H -2.037 0.936 0.216; O 0.949 -0.731 1.081; H 0.895 -0.463 2.000"}}, {"species": "SiF2(OH)2⁺", "spin": "doublet", "⟨S²⟩_in_ωB97M-V": 0.76, "starts_relaxed": {"by the learned potential": 28, "by DFT": 8}, "in_ωB97X-D3(BJ)": {"parts": [{"part": "Si", "count": 1, "Hirshfeld_charge_e": 0.8, "Hirshfeld_spin": 0.01}, {"part": "F", "count": 2, "distances_Å": {"Si–F": 1.541}, "Hirshfeld_charge_e": -0.11, "Hirshfeld_spin": 0.0}, {"part": "OH", "count": 2, "distances_Å": {"Si–O": 1.665}, "Hirshfeld_charge_e": 0.21, "Hirshfeld_spin": 0.49}], "angles_degrees": {"F–Si–F": [116], "F–Si–O": [111, 115], "O–Si–O": [85]}, "zero_point_energy_eV": 0.931, "harmonic_wavenumbers_cm⁻¹": "219 269 282 302 348 450 597 616 766 791 804 1057 1136 3676 3706", "atoms_Å": "Si 0.000 0.000 0.000; F -0.318 -0.995 -1.133; F 1.013 1.111 -0.337; O -1.323 0.628 0.792; H -2.155 0.125 0.897; O 0.275 -0.806 1.431; H 0.696 -0.373 2.200"}}], "run_times": ["ωB97X-D3(BJ) relaxations of a neutral species, with its vibrations, and its single points in four functionals and with spin–orbit coupling, and its ions at that structure, its Hartree–Fock orbitals and its dipole in small fields, in PySCF, 5 runs (1 to 7 atoms): 14 to 258 s each on 4 vCPUs (AMD EPYC).", "CCSD(T) in a quadruple-zeta basis, in PySCF, 9 runs (5 to 7 atoms): 29 to 536 s each on 8 vCPUs (AMD EPYC, Intel Xeon).", "search over the ions' shapes, conformers and spins, with the learned potential OrbMol-v2, 3 runs (5 to 7 atoms): 33 to 51 s each on 4 vCPUs (AMD EPYC).", "ωB97X-D3(BJ) relaxations of a cation, with its vibrations, and its single points in four functionals and with spin–orbit coupling, in PySCF, 5 runs (1 to 7 atoms): 10 to 664 s each on 4 vCPUs (AMD EPYC).", "ωB97X-D3(BJ) relaxations of an anion, in PySCF (7 atoms): 875 s on 4 vCPUs (AMD EPYC).", "ωB97X-D3(BJ) relaxations of an anion, with its vibrations, and its single points in four functionals and with spin–orbit coupling, in PySCF, 4 runs (1 to 6 atoms): 13 to 284 s each on 4 vCPUs (AMD EPYC).", "CCSD(T) in a quadruple-zeta basis, in PySCF, 6 runs (1 to 2 atoms): 7 to 8 s each on 4 vCPUs (AMD EPYC)."]}